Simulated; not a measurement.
{"title": "A matched pair for the selective deposition of Mo: MoCl₅, with CF₃COOH as the inhibitor, on Mo(110) and on SiO₂", "precursor": "MoCl₅ [molybdenum pentachloride]", "inhibitor": "CF₃COOH [trifluoroacetic acid]", "co-reactant": "H₂ [hydrogen]", "series": ["Selective deposition: MoCl₅ [molybdenum pentachloride], after each inhibitor, on two surfaces. The first is bare Mo(110), and the second is amorphous SiO₂ with 4.1 OH per nm²"], "method": "Plane-wave PAW DFT, on periodic slabs. Learned potentials quenched any glass and proposed the poses and paths, and r²SCAN+rVV10 refined the lowest, so it gives the structures, bond lengths and charges. The other functionals' energies are single points on those structures, with hybrids only where the slab has a gap. A lower pose or path may exist, and only a few sorts of first reaction were searched. On a layer those were up to three sorts at what is left of the surface, and one attack on the inhibitor.", "known_errors": "Such calculations failed our test of whether they predict a measured selectivity. A kinetic rule, which we fixed beforehand, turned their energies into a call of growth on one surface, on the other, or with no selectivity. It was right for 22 of 50 published cases (44%), where always saying “no selectivity” is right for 25. Of the 25 selective cases it got 6 and had 3 backwards, and it called 9 of the other 25 selective. Where all the functionals agreed it was right for 19 of 38. On 24 further cases it got 11, as does that same guess. This tests the slabs, the energies and that rule together, and says nothing of any one energy's accuracy. The simpler comparisons of rates that are given here weren't tested themselves, and neither they nor the methods' agreement should be read as a forecast of whether or where a film grows. Each surface is one small, ideal patch, which is taken to stay as it is. A rate is that of the most reactive site that was found, however scarce, so a face with few such sites can seem as reactive as one with many. Steps, grain boundaries, dirt, later reactions, the precursor's decomposition in the gas and the growth of nuclei are left out, so a ratio of first steps' rates isn't a film's selectivity. This method's transition states missed our check against measurements: r²SCAN+rVV10 put 18 of 19, mostly of small molecules on silicon and metals, lower against the gas than experiments do, and was off by 0.38 eV on average (76% of their mean size, or 3.7 decades in a rate at 250 °C), and rev-vdW-DF2 by 0.30 eV (59%). A second check judged r²SCAN+rVV10's mean errors by pass marks that we fixed beforehand. Its measurements are mostly of small molecules, and its desorptions mostly of weakly bound ones, near 200 K. The 55 free-energy barriers to desorption from metals were 22% off, mostly too high, which passes, but is no better than guessing one value for all (rev-vdW-DF2 was 30% off, mostly too low, and misses). Without Au and Ag r²SCAN+rVV10's error is 32%, which would miss. The 31 on bare oxides and graphite were 18% off, which passes (rev-vdW-DF2 was 29% off, and misses). The 20 prefactors of desorption were 1.5 decades off, mostly too high, which only just passes, but is no better than guessing one value for all. The 16 free-energy barriers to a first reaction on metals were 26% off, mostly too low, which misses (rev-vdW-DF2 was 26% off, mostly too low, and misses). The 14 free-energy barriers to a layer's decomposition on metals were 51% off, mostly too high, which misses, and is no better than guessing one value for all (rev-vdW-DF2 was 50% off, and misses). The worst was four times too high, in a perfect layer that left its fragments no free site, and 3 more layers gave no value. The 10 chances that a precursor reacts at a collision were 4.2 decades off, too high in 8, which misses, and is no better than guessing one value for all (rev-vdW-DF2 was 4.0 decades off, too high in 8, and misses). About half of those references are our estimates from the dose that saturates a face, whereas the calculation is for its best site. The 12 chances that H₂ or CH₄ reacts at a collision with a metal were 1.6 decades off, too high in 12, which passes (rev-vdW-DF2 was 1.0 decades off, too high in 10, and passes). The 43 full layers' densities were 27% off, which misses. On metals the outcome was right for 42 of 43 molecules that react on heating, and 18 of 27 that leave whole, which misses. Another 5 of its slowest cases hadn't ended. No rate was checked for a precursor of Mo, Ru or Hf, on a native oxide, or for any precursor on a layer. The SiO₂ slab isn't in its lowest form. The values here count from the slab as it was prepared, unless they say otherwise.", "definitions": "Energies are electronic ones, in eV, with no zero-point term. A binding energy, a top and a reaction energy count from the surface and the molecule apart, and are negative where they lie lower. A reaction's top is its highest saddle, or what stands in for one, and its products may lie higher still. Its barrier is that top above the whole molecule's bound state, as it's given. No barrier was searched between that state and the gas or a path's start, so the desorption barrier is taken as the binding's size. A reaction's values are those of the site where its path was followed, and its product may lie lower at another. A table of the fastest reaction's rates takes each method's own fastest at each temperature. But on a layer each reaction's way in from the gas was followed too, and gives the top where it's the harder step. A layer's loss counts from the intact layer, with any co-reactant apart. It's that of one of the better-held molecules, so a weaker one may go sooner, and the last ones later. A method that has no value for it is given r²SCAN+rVV10's in the fates. Those and the uptakes are a freshly dosed layer's, before any co-reactant. A star marks what is bound to the surface, and ·H a molecule or ligand that has taken up a hydrogen.", "rates": {"about": "Rates are by transition-state theory, from each named method's energies on r²SCAN+rVV10's structures, with a value for each temperature. The spread is the range of the methods' logarithms. rev-vdW-DF2 and optB88-vdW are close kin, so their agreement shows little. Gases are ideal, with their translation, rigid rotation, symmetry number and spin. Calculated vibrations are r²SCAN+rVV10's harmonic ones, of the whole molecule and of the surface's light atoms that it engages. A small imaginary one counts as real, and any under 50 cm⁻¹ is raised to that. Vibrations from the clean face are r²SCAN+rVV10's harmonic ones for the same sort of state without the inhibitor, so they leave out any entropy that crowding takes. Estimated vibrations come from a rule of ours, which turns a gas's rigid motions into soft vibrations and is fitted to calculated ones, so their prefactors are only typical ones. On 919 calculated states, most of them outside that fit, it misses the free energy's thermal part by 12% on average (about 13-fold in a rate at 280 °C), and by far more with bulky ligands, so it's shifted to match a like calculated state where there is one. Every site is taken to cover 0.2 nm², to match the calculated one, to ignore its neighbours and to trap each molecule that strikes it while it's empty. Desorption follows from that by detailed balance. “At once” marks a constant over kT/h, about 10¹³ s⁻¹, where this theory fails and no spread is given. A reaction's rate is how fast an unreacted site is converted for good, if that were its only reaction. A product can fall back until its by-product leaves, or until a further step uses it up, which is assumed to take a second. Only the time that a site spends unreacted is counted, so a rate can exceed that step's. A reaction with no barrier, whose product lies below the bound molecule, is taken straight from the gas, with no wait as that molecule, so its rate is an upper limit. A layer's group that leaves as a molecule counts as lost only once it's in the gas. An H atom that splits off an arriving molecule on a metal is assumed not to return. The rate includes the wait for a molecule, so it can't exceed the collisions, and methods that all reach that limit may still differ on the barrier. Tunnelling, other conformers and a weakly bound molecule's free gliding are left out, so the spread isn't the whole error. These are single steps on an ideal face, and not rates of growth.", "celsius": [250, 400, 550], "pressures_Pa": {"precursor": 10, "inhibitor": 100, "co-reactant": 100}}, "surfaces": {"Mo(110)": {"is": "bare Mo(110)", "work_function_eV": {"r²SCAN+rVV10": 4.74}}, "SiO₂": {"is": "amorphous SiO₂ with 4.1 OH per nm²", "note": "This is one patch of 1.5 nm² of one glass, whose sites differ from each other and from other patches'. It has strained small rings, and hollows about 5 Å deep.", "slab's_band_edges_from_the_vacuum_eV": {"r²SCAN+rVV10": {"highest_filled": -8.15, "lowest_empty": -1.93}, "HSE06-D3(BJ)": {"highest_filled": -9.09, "lowest_empty": -1.75}}}}, "precursor_on_the_clean_surfaces": {"Mo(110)": {"cell": "1.12 nm², 64 atoms before the gas, 3×3 k-points and 510 eV", "doubts": ["Some of these results are doubtful; see the notes after them."], "whole_molecule": {"held_by": "4 bonds between its Mo and the face's Mo and 8 bonds between its Cl and the face's Mo", "shortest_distances_Å": {"its Mo to the face's Mo": 2.58, "its Cl to the face's Mo": 2.41}, "its_most_stretched_bond": "Mo–Cl, by 16%", "bader_charge_of_the_bound_molecule_e": -1.8, "binding_energy_eV": {"r²SCAN+rVV10": -6.78, "rev-vdW-DF2": -6.31, "optB88-vdW": -6.23, "spread": "0.55 eV (8%)"}, "vibrations": "calculated", "desorption": {"log10_prefactor_per_second_at_400_C": 17.4, "log10_rate_constant_per_second": {"r²SCAN+rVV10": [-46.6, -32.3, -23.3], "rev-vdW-DF2": [-42.0, -28.8, -20.4], "optB88-vdW": [-41.3, -28.2, -19.9], "spread": [5.3, 4.1, 3.4]}}}, "fastest_reaction_by_r²SCAN+rVV10_at_400_C": {"equation": "MoCl₅ → MoCl₄* + Cl*", "doubts": ["Some of these results are doubtful; see the notes after them."], "sort": "scission of its Mo–Cl bond", "bader_charge_of_the_gas's_atoms_at_its_end_e": -2.19, "reaction_energy_eV": {"r²SCAN+rVV10": -7.56, "rev-vdW-DF2": -6.98, "optB88-vdW": -6.85, "spread": "0.71 eV (9%)"}, "vibrations": "calculated", "notes_on_the_results": {"doubts": ["No barrier was found on the path to its product, so its rate is an upper limit."]}}, "log10_rate_of_the_fastest_reaction_per_site_per_second": {"r²SCAN+rVV10": [4.1, 4.1, 4.0], "rev-vdW-DF2": [4.1, 4.1, 4.0], "optB88-vdW": [4.1, 4.1, 4.0], "spread": [0.0, 0.0, 0.0]}, "notes_on_the_results": {"doubts": ["The search for poses also met a reacted state (MoCl₅ → MoCl₃* + Cl* + Cl*) at about -7.7 eV in r²SCAN+rVV10, below the bound molecule and every product on the surface that is given. No path to it is given, so the molecule may be held more firmly than these values and rates suggest."]}}, "SiO₂": {"cell": "1.45 nm², 101 atoms before the gas, 1×1 k-points and 540 eV", "whole_molecule": {"held_by": "1 bond between its Mo and the face's O and 1 hydrogen bond between its Cl and the face's H", "shortest_distances_Å": {"its Mo to the face's O": 2.28, "its Cl to the face's H": 2.11}, "bader_charge_of_the_bound_molecule_e": -0.04, "binding_energy_eV": {"r²SCAN+rVV10": -1.08, "rev-vdW-DF2": -0.9, "optB88-vdW": -1.18, "HSE06-D3(BJ)": -1.15, "spread": "0.28 eV (26%)"}, "vibrations": "calculated", "desorption": {"log10_prefactor_per_second_at_400_C": 17.6, "log10_rate_constant_per_second": {"r²SCAN+rVV10": [8.3, 10.4, 11.7], "rev-vdW-DF2": [10.0, 11.7, 12.8], "optB88-vdW": [7.4, 9.7, 11.1], "HSE06-D3(BJ)": [7.6, 9.9, 11.3], "spread": [2.6, 2.0, 1.7]}}}, "fastest_reaction_by_r²SCAN+rVV10_at_400_C": {"equation": "O–H* + MoCl₅ → O–MoCl₄* + HCl", "doubts": ["Some of these results are doubtful; see the notes after them."], "sort": "exchange of its Cl with the face's O–H", "lengths_at_its_top_Å": {"O–H, parting": 1.83, "H–Cl, forming": 1.31, "Mo–O, forming": 1.96}, "barrier_eV": {"r²SCAN+rVV10": 0.66, "rev-vdW-DF2": 0.6, "optB88-vdW": 0.56, "HSE06-D3(BJ)": 0.64, "spread": "0.10 eV (15%)"}, "top_eV": {"r²SCAN+rVV10": -0.41, "rev-vdW-DF2": -0.31, "optB88-vdW": -0.62, "HSE06-D3(BJ)": -0.51, "spread": "0.31 eV (76%)"}, "reaction_energy_with_the_by_product_in_the_gas_eV": {"r²SCAN+rVV10": -0.2, "rev-vdW-DF2": -0.15, "optB88-vdW": -0.4, "HSE06-D3(BJ)": -0.35, "spread": "0.25 eV (125%)"}, "the_same_with_the_product_settled_to_a_lower_form_which_the_rates_do_not_use_eV": {"r²SCAN+rVV10": -0.67, "rev-vdW-DF2": -0.5, "optB88-vdW": -0.65, "HSE06-D3(BJ)": -0.72, "spread": "0.22 eV (33%)"}, "desorption_barrier_of_the_by_product_eV": {"r²SCAN+rVV10": 0.34, "rev-vdW-DF2": 0.31, "optB88-vdW": 0.4, "HSE06-D3(BJ)": 0.37, "spread": "0.09 eV (26%)"}, "vibrations": "calculated", "log10_prefactor_per_second_at_400_C": 13.3, "notes_on_the_results": {"doubts": ["Another proposed path, which might be lower, came to nothing in DFT."]}}, "log10_rate_of_the_fastest_reaction_per_site_per_second": {"r²SCAN+rVV10": [3.1, 2.3, 1.8], "rev-vdW-DF2": [2.2, 1.6, 1.2], "optB88-vdW": [4.1, 3.7, 3.1], "HSE06-D3(BJ)": [3.8, 3.0, 2.4], "spread": [1.9, 2.1, 1.9]}, "other_reactions": [{"equation": "MoCl₅ → MoCl₄* + Cl*", "no_result": "DFT followed it, but its top, its product or its rate was unsound, so its values are left out. As calculated it wasn't clearly faster than those that are given, though it might be."}]}}, "inhibitor_on_the_clean_surfaces": {"Mo(110)": {"cell": "1.12 nm², 64 atoms before the gas, 3×3 k-points and 570 eV", "whole_molecule": {"held_by": "1 bond between its C and the face's Mo and 3 bonds between its O and the face's Mo", "shortest_distances_Å": {"its C to the face's Mo": 2.21, "its O to the face's Mo": 2.15}, "its_most_stretched_bond": "C–O, by 18%", "bader_charge_of_the_bound_molecule_e": -1.16, "binding_energy_eV": {"r²SCAN+rVV10": -2.39, "rev-vdW-DF2": -2.1, "optB88-vdW": -2.17, "spread": "0.29 eV (12%)"}, "vibrations": "calculated", "desorption": {"log10_prefactor_per_second_at_400_C": 18.2, "log10_rate_constant_per_second": {"r²SCAN+rVV10": [-4.1, 0.9, 4.0], "rev-vdW-DF2": [-1.3, 3.1, 5.8], "optB88-vdW": [-2.0, 2.5, 5.3], "spread": [2.8, 2.2, 1.8]}}}, "fastest_reaction_by_r²SCAN+rVV10_at_400_C": {"equation": "CF₃COOH → C₂OF₃* + O* + H*, in which further bonds part too", "doubts": ["Some of these results are doubtful; see the notes after them."], "sort": "scission of its O–H bond", "lengths_at_its_top_Å": {"O–H, parting": 1.26}, "bader_charge_of_the_gas's_atoms_at_its_end_e": -2.99, "barrier_eV": {"r²SCAN+rVV10": 0.65, "rev-vdW-DF2": 0.62, "optB88-vdW": 0.67, "spread": "0.05 eV (8%)"}, "vibrations": "calculated", "log10_prefactor_per_second_at_400_C": 13.2, "notes_on_the_results": {"doubts": ["Bonds other than its own changed too, and the energies include that.", "Its reaction energy is that of a lower form of the product, to which no way was calculated."]}}, "log10_rate_of_the_fastest_reaction_per_site_per_second": {"r²SCAN+rVV10": [5.3, 5.3, 5.2], "rev-vdW-DF2": [5.3, 5.3, 5.2], "optB88-vdW": [5.3, 5.3, 5.2], "spread": [0.0, 0.0, 0.0]}}, "SiO₂": {"cell": "1.45 nm², 101 atoms before the gas, 1×1 k-points and 570 eV", "whole_molecule": {"held_by": "1 hydrogen bond between its H and the face's O and 1 hydrogen bond between its O and the face's H", "shortest_distances_Å": {"its H to the face's O": 1.69, "its O to the face's H": 1.75}, "its_most_stretched_bond": "O–H, by 3%", "bader_charge_of_the_bound_molecule_e": -0.03, "binding_energy_eV": {"r²SCAN+rVV10": -1.03, "rev-vdW-DF2": -0.92, "optB88-vdW": -1.11, "HSE06-D3(BJ)": -0.98, "ωB97M-V": -0.98, "spread": "0.19 eV (18%)"}, "vibrations": "calculated", "desorption": {"log10_prefactor_per_second_at_400_C": 17.6, "log10_rate_constant_per_second": {"r²SCAN+rVV10": [8.9, 10.8, 12.1], "rev-vdW-DF2": [9.9, 11.6, 12.7], "optB88-vdW": [8.0, 10.2, 11.5], "HSE06-D3(BJ)": [9.4, 11.2, 12.4], "ωB97M-V": [9.3, 11.2, 12.4], "spread": [1.9, 1.4, 1.2]}}}, "fastest_reaction_by_r²SCAN+rVV10_at_400_C": {"equation": "OH* + CF₃COOH → O₂CCF₃* + H₂O", "sort": "condensation of its O–H with the face's O–H group", "lengths_at_its_top_Å": {"O–H, parting": 1.35, "Si–O, parting": 1.81, "H–O, forming": 1.08, "Si–O, forming": 1.92}, "barrier_eV": {"r²SCAN+rVV10": 1.1, "rev-vdW-DF2": 1.1, "optB88-vdW": 1.17, "HSE06-D3(BJ)": 1.17, "ωB97M-V": 1.18, "spread": "0.08 eV (7%)"}, "reaction_energy_with_the_by_product_in_the_gas_eV": {"r²SCAN+rVV10": 0.11, "rev-vdW-DF2": 0.14, "optB88-vdW": 0.03, "HSE06-D3(BJ)": 0.11, "ωB97M-V": 0.08, "spread": "0.11 eV (100%)"}, "the_same_with_the_product_settled_to_a_lower_form_which_the_rates_do_not_use_eV": {"r²SCAN+rVV10": -0.07, "rev-vdW-DF2": -0.05, "optB88-vdW": -0.14, "HSE06-D3(BJ)": -0.09, "ωB97M-V": -0.08, "spread": "0.09 eV"}, "desorption_barrier_of_the_by_product_eV": {"r²SCAN+rVV10": 0.67, "rev-vdW-DF2": 0.6, "optB88-vdW": 0.65, "HSE06-D3(BJ)": 0.63, "ωB97M-V": 0.59, "spread": "0.08 eV (12%)"}, "vibrations": "calculated", "log10_prefactor_per_second_at_400_C": 11.6}, "log10_rate_of_the_fastest_reaction_per_site_per_second": {"r²SCAN+rVV10": [-2.0, -1.8, -1.6], "rev-vdW-DF2": [-3.0, -2.6, -2.3], "optB88-vdW": [-1.9, -1.7, -1.6], "HSE06-D3(BJ)": [-3.2, -2.7, -2.4], "ωB97M-V": [-3.3, -2.8, -2.4], "spread": [1.4, 1.1, 0.8]}, "other_reactions": [{"equation": "CF₃COOH → O₂CCF₃* + H*, opening one of the face's Si–O bonds", "doubts": ["Some of these results are doubtful; see the notes after them."], "notes_on_the_results": {"doubts": ["At 400 °C its product mostly falls back.", "A path with a saddle 0.30 eV lower was passed over, for its poorer product or its other stages.", "Its reaction energy is that of a lower form of the product, to which no way was calculated."]}}]}}, "inhibitor_layers": {"Mo(110)": {"form": "a layer of C₂OF₃ and O from CF₃COOH, held by C–Mo and O–Mo bonds (CF₃COOH → C₂OF₃* + O* + ½ H₂)", "doubts": ["Some of these results are doubtful; see the notes after them."], "molecules_in_the_cell": 6, "molecules_per_nm2": 3.9, "height_Å": 3.8, "bonds_to_the_face_of_its_largest_fragment": {"O–Mo": {"for_each_molecule": 2.5, "mean_Å": 2.18}, "C–Mo": {"for_each_molecule": 2.8, "mean_Å": 2.26}}, "share_of_the_face_hidden_from_above": 0.93, "widest_opening_from_above_Å": 1.3, "widest_opening_with_one_missing_Å": 2.9, "energy_of_adding_the_first_eV": {"r²SCAN+rVV10": -4.49, "rev-vdW-DF2": -4.17, "optB88-vdW": -4.26, "spread": "0.32 eV (7%)"}, "loss_by_heat": {"equation": "C₂F₃O* → CF₃* + CO*", "doubts": ["An acid's layer on a metal may also decompose by C–O or C–F scission, which wasn't searched, and so may go far sooner than this.", "Some of these results are doubtful; see the notes after them."], "reaction_energy_eV": {"r²SCAN+rVV10": 1.37, "rev-vdW-DF2": 1.37, "optB88-vdW": 1.33, "spread": "0.04 eV (3%)"}, "vibrations": "calculated and estimated", "log10_rate_of_crossing_its_top_per_molecule_per_second": {"r²SCAN+rVV10": [-4.8, -0.8, 1.7], "rev-vdW-DF2": [-4.0, -0.2, 2.2], "optB88-vdW": [-3.9, -0.1, 2.3], "spread": [0.9, 0.7, 0.6]}, "notes_on_the_results": {"doubts": ["By r²SCAN+rVV10 at 400 °C its product mostly falls back, so its rate of crossing is an upper limit on its decomposing by this path.", "In C₂F₃O* → CF₃* + CO* nothing was followed to the gas. Its products lie where the path ended, which may be far above their lowest places. So the molecule may decompose nearly as fast as it crosses that top."]}}, "notes_on_the_results": {"doubts": ["A lone molecule's first product reacted further as DFT relaxed it, and the layer is of what it became. In a crowded layer that might not happen."]}}, "SiO₂": {"form": "a layer of C₂O₂F₃ from CF₃COOH, held by O–Si bonds, in place of some of the face's OH (CF₃COOH + OH* → C₂O₂F₃* + H₂O)", "molecules_in_the_cell": 5, "molecules_per_nm2": 3.4, "height_Å": 2.2, "bonds_to_the_face": {"O–Si": {"for_each_molecule": 1.0, "mean_Å": 1.66}}, "hydrogen_bonds": {"the face's O–H to its O": {"for_each_molecule": 0.2, "mean_Å": 1.77}}, "share_of_the_face_hidden_from_above": 0.7, "widest_opening_from_above_Å": 3.2, "widest_opening_with_one_missing_Å": 4.5, "face's_protons_left_in_the_cell": {"O–H": 1}, "energy_of_adding_the_first_eV": {"r²SCAN+rVV10": -0.07, "rev-vdW-DF2": -0.05, "optB88-vdW": -0.14, "HSE06-D3(BJ)": -0.09, "ωB97M-V": -0.08, "spread": "0.09 eV"}, "loss_by_heat": {"equation": "C₂F₃O₂* + H* → CF₃COOH", "doubts": ["Some of these results are doubtful; see the notes after them."], "reaction_energy_with_the_by_product_in_the_gas_eV": {"r²SCAN+rVV10": 1.47, "rev-vdW-DF2": 1.15, "optB88-vdW": 1.31, "HSE06-D3(BJ)": 1.39, "ωB97M-V": 1.44, "spread": "0.32 eV (22%)"}, "vibrations": "calculated", "log10_rate_per_molecule_per_second": {"rev-vdW-DF2": [7.8, 9.1, 9.7], "optB88-vdW": [6.3, 8.5, 9.3], "HSE06-D3(BJ)": [5.5, 7.7, 8.6], "ωB97M-V": [5.0, 7.2, 8.2]}, "notes_on_the_results": {"doubts": ["Another proposed path, which might be lower, came to nothing in DFT.", "The step C₂F₃O₂* + H* → CF₃COOH uses up a cell's 1 remaining acidic H, so by itself it can take at most 1 of its 5 molecules, and only thins the layer.", "The layer is crowded, in that its weakest molecule gains 0.3 eV less than a lone one in r²SCAN+rVV10. Any one molecule's loss can relieve that, so a fast loss may only thin the layer."]}}, "loss_by_H₂": {"equation": "C₂F₃O₂* + H₂ → CF₃COOH + H*", "doubts": ["Some of these results are doubtful; see the notes after them."], "top_eV": {"r²SCAN+rVV10": 1.77, "rev-vdW-DF2": 1.7, "optB88-vdW": 1.8, "HSE06-D3(BJ)": 1.76, "ωB97M-V": 1.98, "spread": "0.28 eV (16%)"}, "reaction_energy_with_the_by_product_in_the_gas_eV": {"r²SCAN+rVV10": 1.09, "rev-vdW-DF2": 0.88, "optB88-vdW": 1.1, "HSE06-D3(BJ)": 0.84, "ωB97M-V": 1.04, "spread": "0.26 eV (24%)"}, "vibrations": "calculated", "log10_rate_per_molecule_per_second": {"r²SCAN+rVV10": [-14.8, -10.9, -8.4], "rev-vdW-DF2": [-14.2, -10.4, -8.0], "optB88-vdW": [-15.1, -11.1, -8.6], "HSE06-D3(BJ)": [-14.7, -10.8, -8.3], "ωB97M-V": [-16.9, -12.5, -9.7], "spread": [2.7, 2.1, 1.7]}, "notes_on_the_results": {"doubts": ["The layer is crowded, in that its weakest molecule gains 0.3 eV less than a lone one in r²SCAN+rVV10. Any one molecule's loss can relieve that, so a fast loss may only thin the layer."]}}}}, "precursor_on_a_full_layer": {"Mo(110)": {"note": "These take the layer as given, though r²SCAN+rVV10 doesn't show it to stay at 550 °C.", "cell": "1.54 nm², with 130 atoms in the slab and its layer, 2×2 k-points and a cutoff of 570 eV", "whole_molecule": {"held_by": "no bond or hydrogen bond, going by distances", "shortest_distances_Å": {"its Cl to an inhibitor's O": 3.07}, "height_of_its_Mo_above_the_undisturbed_layer's_highest_heavy_atom_Å": 1.3, "bader_charge_of_the_bound_molecule_e": 0.01, "binding_energy_eV": {"r²SCAN+rVV10": -0.72, "rev-vdW-DF2": -0.56, "optB88-vdW": -0.83, "spread": "0.27 eV (37%)"}, "vibrations": "estimated", "desorption": {"log10_prefactor_per_second_at_400_C": 16.8, "log10_rate_constant_per_second": {"r²SCAN+rVV10": [11.3, 12.6, "at once"], "rev-vdW-DF2": [12.8, "at once", "at once"], "optB88-vdW": [10.2, 11.7, 12.7], "spread": [2.6, null, null]}}}, "fastest_reaction_by_r²SCAN+rVV10_at_400_C": {"equation": "[O]* + MoCl₅ → Cl* + [O]MoCl₄, where the inhibitor's group is in square brackets", "doubts": ["Some of these results are doubtful; see the notes after them."], "sort": "an attack at the O that anchors the inhibitor, with a ligand going to the face's Mo", "lengths_at_its_top_Å": {"Mo–Cl, parting": 3.56, "Mo–O, forming": 1.7}, "barrier_eV": {"r²SCAN+rVV10": 0.69, "rev-vdW-DF2": 0.57, "optB88-vdW": 0.58, "spread": "0.12 eV (17%)"}, "top_eV": {"r²SCAN+rVV10": -0.03, "rev-vdW-DF2": 0.01, "optB88-vdW": -0.24, "spread": "0.25 eV"}, "reaction_energy_with_the_by_product_in_the_gas_eV": {"r²SCAN+rVV10": -0.25, "rev-vdW-DF2": -0.4, "optB88-vdW": -0.36, "spread": "0.15 eV (60%)"}, "vibrations": "estimated", "log10_prefactor_per_second_at_400_C": 12.0, "notes_on_the_results": {"doubts": ["The surface without what leaves was built afresh from the undisturbed layer, which gave a lower form than the search's own. No path to that form was searched."]}}, "log10_rate_of_the_fastest_reaction_per_site_per_second": {"r²SCAN+rVV10": [-2.3, -2.0, -1.8], "rev-vdW-DF2": [-2.7, -2.3, -2.1], "optB88-vdW": [-0.2, -0.4, -0.5], "spread": [2.5, 1.9, 1.6]}}, "SiO₂": {"note": "These take the layer as given, though r²SCAN+rVV10 doesn't show it to stay at 250 or 400 or 550 °C.", "cell": "1.45 nm², with 126 atoms in the slab and its layer, 1×1 k-points and a cutoff of 570 eV", "not_searched": ["The clean face's reaction MoCl₅ → MoCl₄* + Cl* wasn't searched here."], "whole_molecule": {"held_by": "bonding of its Mo to an inhibitor's O", "shortest_distances_Å": {"its Mo to an inhibitor's O": 2.31}, "height_of_its_Mo_above_the_undisturbed_layer's_highest_heavy_atom_Å": -0.4, "bader_charge_of_the_bound_molecule_e": 0.0, "binding_energy_eV": {"r²SCAN+rVV10": -0.68, "rev-vdW-DF2": -0.48, "optB88-vdW": -0.75, "HSE06-D3(BJ)": -0.56, "spread": "0.27 eV (40%)"}, "vibrations": "estimated", "desorption": {"log10_prefactor_per_second_at_400_C": 17.6, "log10_rate_constant_per_second": {"r²SCAN+rVV10": [11.5, 12.9, "at once"], "rev-vdW-DF2": ["at once", "at once", "at once"], "optB88-vdW": [10.9, 12.4, "at once"], "HSE06-D3(BJ)": [12.7, "at once", "at once"]}}}, "fastest_reaction_by_r²SCAN+rVV10_at_400_C": {"equation": "[C₂F₃O₂]* + MoCl₅ → Cl* + [C₂F₃O₂]MoCl₄, where the inhibitor's group is in square brackets", "sort": "an attack at the O that anchors the inhibitor, with a ligand going to the face's Si", "lengths_at_its_top_Å": {"Mo–Cl, parting": 2.43, "O–Si, parting": 2.0, "Mo–O, forming": 2.33, "Cl–Si, forming": 2.42}, "barrier_eV": {"r²SCAN+rVV10": 1.86, "rev-vdW-DF2": 1.76, "optB88-vdW": 1.65, "HSE06-D3(BJ)": 1.91, "spread": "0.26 eV (14%)"}, "top_eV": {"r²SCAN+rVV10": 1.18, "rev-vdW-DF2": 1.28, "optB88-vdW": 0.9, "HSE06-D3(BJ)": 1.35, "spread": "0.45 eV (38%)"}, "reaction_energy_with_the_by_product_in_the_gas_eV": {"r²SCAN+rVV10": 0.27, "rev-vdW-DF2": 0.17, "optB88-vdW": 0.35, "HSE06-D3(BJ)": 0.27, "spread": "0.18 eV (67%)"}, "vibrations": "estimated", "log10_prefactor_per_second_at_400_C": 13.2}, "log10_rate_of_the_fastest_reaction_per_site_per_second": {"r²SCAN+rVV10": [-12.7, -10.0, -8.2], "rev-vdW-DF2": [-13.7, -10.8, -8.9], "optB88-vdW": [-10.0, -7.9, -6.6], "HSE06-D3(BJ)": [-14.3, -11.3, -9.3], "spread": [4.3, 3.4, 2.7]}, "other_reactions": [{"equation": "O–H* + MoCl₅ → O–MoCl₄* + HCl", "doubts": ["Its way in between the inhibitors wasn't followed all the way from the gas, and may have a higher point."], "r²SCAN+rVV10": {"reaction_energy_with_the_by_product_in_the_gas_eV": 0.61}, "notes_on_the_results": {"doubts": ["In DFT its products didn't keep the equation's bonds while they lay together on the surface, so only their energy apart is given."]}}]}}, "precursor_on_a_layer_with_one_molecule_missing": {"Mo(110)": {"note": "These take the layer as given, though r²SCAN+rVV10 doesn't show it to stay at 550 °C.", "cell": "1.54 nm², with 123 atoms in the slab and its layer, 2×2 k-points and a cutoff of 570 eV", "doubts": ["Some of these results are doubtful; see the notes after them."], "not_searched": ["No further reaction was searched, since in the learned potential the precursor reacts freely with the face itself."], "whole_molecule": {"held_by": "bonding of its Cl to the face's Mo and bonding of its Mo to the face's Mo", "shortest_distances_Å": {"its Cl to the face's Mo": 2.46}, "height_of_its_Mo_above_the_undisturbed_layer's_highest_heavy_atom_Å": -1.2, "bader_charge_of_the_bound_molecule_e": -1.06, "binding_energy_eV": {"r²SCAN+rVV10": -2.51, "rev-vdW-DF2": -1.78, "optB88-vdW": -1.78, "spread": "0.73 eV (29%)"}, "vibrations": "estimated", "desorption": {"log10_prefactor_per_second_at_400_C": 18.1, "log10_rate_constant_per_second": {"r²SCAN+rVV10": [-4.8, 0.3, 3.5], "rev-vdW-DF2": [2.3, 5.8, 8.0], "optB88-vdW": [2.2, 5.8, 8.0], "spread": [7.1, 5.5, 4.5]}}}, "fastest_reaction_by_r²SCAN+rVV10_at_400_C": {"equation": "MoCl₅ → its products* (Mo–Cl parted)", "doubts": ["Some of these results are doubtful; see the notes after them."], "sort": "the reaction of a pose as DFT relaxed it", "reaction_energy_eV": {"r²SCAN+rVV10": -2.41, "rev-vdW-DF2": -1.93, "optB88-vdW": -2.14, "spread": "0.48 eV (20%)"}, "vibrations": "estimated", "notes_on_the_results": {"doubts": ["No barrier was found on the path to its product. By r²SCAN+rVV10 at 400 °C its product mostly falls back, so its rate rests on the assumed further step, and would be higher if that is quicker.", "That nothing hinders its way from the gas is the learned potential's finding alone.", "Its product is a neutral MoCl₄ with no bond to the face or the layer, which could desorb. That wasn't calculated, so its rate isn't that of anything's staying, and leaves out any escape before that product falls back."]}}, "notes_on_the_results": {"doubts": ["The search moved inhibitors by up to 1.8 Å across the face, and the energies include that. No barrier to those moves was calculated, so the layer may block more than this shows."]}}, "SiO₂": {"note": "These take the layer as given, though r²SCAN+rVV10 doesn't show it to stay at 250 or 400 or 550 °C.", "cell": "1.45 nm², with 121 atoms in the slab and its layer, 1×1 k-points and a cutoff of 570 eV", "not_searched": ["The clean face's reaction MoCl₅ → MoCl₄* + Cl* wasn't searched here."], "whole_molecule": {"held_by": "no bond or hydrogen bond, going by distances", "shortest_distances_Å": {"its Cl to an inhibitor's C": 3.22}, "height_of_its_Mo_above_the_undisturbed_layer's_highest_heavy_atom_Å": -1.2, "bader_charge_of_the_bound_molecule_e": 0.03, "binding_energy_eV": {"r²SCAN+rVV10": -0.73, "rev-vdW-DF2": -0.58, "optB88-vdW": -0.89, "HSE06-D3(BJ)": -0.78, "spread": "0.31 eV (42%)"}, "vibrations": "estimated", "desorption": {"log10_prefactor_per_second_at_400_C": 16.5, "log10_rate_constant_per_second": {"r²SCAN+rVV10": [10.9, 12.2, 12.9], "rev-vdW-DF2": [12.3, "at once", "at once"], "optB88-vdW": [9.4, 11.0, 12.0], "HSE06-D3(BJ)": [10.4, 11.8, 12.7], "spread": [2.9, null, null]}}}, "fastest_reaction_by_r²SCAN+rVV10_at_400_C": {"equation": "O–H* + MoCl₅ → O–MoCl₄* + HCl", "sort": "exchange of its Cl with the face's O–H", "lengths_at_its_top_Å": {"O–H, parting": 1.35, "H–Cl, forming": 1.43, "Mo–O, forming": 2.02}, "barrier_eV": {"r²SCAN+rVV10": 1.07, "rev-vdW-DF2": 1.11, "optB88-vdW": 1.08, "HSE06-D3(BJ)": 1.18, "spread": "0.11 eV (10%)"}, "top_eV": {"r²SCAN+rVV10": 0.34, "rev-vdW-DF2": 0.53, "optB88-vdW": 0.19, "HSE06-D3(BJ)": 0.4, "spread": "0.34 eV (100%)"}, "reaction_energy_with_the_by_product_in_the_gas_eV": {"r²SCAN+rVV10": -0.01, "rev-vdW-DF2": 0.09, "optB88-vdW": -0.19, "HSE06-D3(BJ)": -0.18, "spread": "0.28 eV"}, "desorption_barrier_of_the_by_product_eV": "The products lie under 0.1 eV higher apart than where the path ended, which may be a strained state.", "vibrations": "calculated and from the clean face and estimated", "log10_prefactor_per_second_at_400_C": 11.8}, "other_reactions": [{"equation": "[C₂F₃O₂]* + MoCl₅ → Cl* + [C₂F₃O₂]MoCl₄, where the inhibitor's group is in square brackets", "r²SCAN+rVV10": {"reaction_energy_with_the_by_product_in_the_gas_eV": 0.18}}]}}, "comparison": {"about": "These are calculated steps on ideal slabs, and no forecast of whether or where a film grows, even where the methods agree. A rule that we built on such steps called 22 of 50 published cases of selective deposition rightly (44%), where always saying “no selectivity” gets 25. What follows comes from the same states as the rates above. The precursor's uptake is how often an empty site gains it for at least a second. Where the bound molecule stays that long, every collision is assumed to count, less any that a calculated saddle before that state turns back. Otherwise it's the collisions times the chance of its likeliest reaction that leaves its central atom there. It has a range where a product can fall back or carry that atom off, or where the whole molecule, if it ignored its neighbours, would fill most sites but leaves within a second, as the further step that uses that state up takes a second or no time. Where r²SCAN+rVV10 has a by-product leave within that second, its calculated exit is the further step, and gives no range. By our own criterion the inhibitor stays where a lone molecule takes the layer's form within 100 s at 100 Pa, and then can't return to the gas within a second. A form that loses an H to a metal, or an acidic one to a bare metallic nitride's N or a metal's adsorbed O (whose hop to the metal is assumed), stays instead unless it's over 0.2 eV uphill in free energy, with that H adsorbed or gone as H₂ at 0.1 Pa, and always where we lack the H's energy. The layer is then taken to be complete, unless heat removes one of its molecules, or takes one over the top of a scission on a metal (other than a β hydrogen's), within a second, which may only thin it, and the precursor then has no rate. Nor has it where a form that wouldn't last crosses such a top, or loses one of two fragments other than H, sooner than it returns to the gas. Otherwise, where no form stays the surface is taken to be clean, though a few molecules may still break there, and where only another form does, whose layer wasn't calculated, the precursor has no rate. A layer is full by our own cut-off on what a further molecule gains, and a missing molecule's site is as it was before the inhibitor came. Further bonds, cross-links and reactions of a molecule's leftover ligands are left out, and only a few sorts of loss were searched. A form that has given off a by-product is assumed not to return, though on a hydroxylated oxide it might, by taking a neighbouring OH's proton.", "the_inhibitor's_fate": {"Mo(110)": {"note": "These leave out a possible way of decomposing, which wasn't searched.", "r²SCAN+rVV10": ["stays as fragments", "stays as fragments", "thins or decomposes"], "rev-vdW-DF2": ["stays as fragments", "stays as fragments", "thins or decomposes"], "optB88-vdW": ["stays as fragments", "stays as fragments", "thins or decomposes"]}, "SiO₂": {"r²SCAN+rVV10": ["reacts too slowly to stay", "is thinned by heat", "is thinned by heat"], "rev-vdW-DF2": ["reacts too slowly to stay", "reacts too slowly to stay", "reacts too slowly to stay"], "optB88-vdW": ["is thinned by heat", "is thinned by heat", "is thinned by heat"], "HSE06-D3(BJ)": ["reacts too slowly to stay", "reacts too slowly to stay", "reacts too slowly to stay"], "ωB97M-V": ["reacts too slowly to stay", "reacts too slowly to stay", "reacts too slowly to stay"]}}, "log10_of_the_precursor's_uptake_on_Mo(110)_over_that_on_SiO₂": {"without the inhibitor": {"r²SCAN+rVV10": [1.0, 1.8, 2.2], "rev-vdW-DF2": [2.0, 2.5, 2.8], "optB88-vdW": [0.0, 0.4, 1.0], "spread": [2.0, 2.1, 1.8]}}, "at_400_C": {"without the inhibitor": "By r²SCAN+rVV10, on Mo(110) the precursor binds by 6.8 eV and stays, and is assumed to be taken up at every collision, which is an upper limit, as any barrier on its way in is left out. On SiO₂ the precursor is taken up by reacting (O–H* + MoCl₅ → O–MoCl₄* + HCl), at about 10^2 s⁻¹. On SiO₂ that reaction may have an easier way than the one that is given, so the rate may be too low. Its calculated uptake is at least tenfold faster on Mo(110) by r²SCAN+rVV10 and rev-vdW-DF2, but within tenfold on the two by optB88-vdW. It's over 1 s⁻¹ on both by all 3 methods."}}, "run_times": {"about": "Measured hours of all the calculations that this pair draws on, most of which other records share. A card is a GPU.", "programs": ["dft", "dft", "PET-MAD-S 1.6.0", "simple-dftd3 1.7"], "r²SCAN+rVV10": {"core_hours": 1749.68}, "rev-vdW-DF2": {"core_hours": 256.15}, "optB88-vdW": {"core_hours": 237.67}, "HSE06-D3(BJ)": {"core_hours": 86.16, "card_hours": 0.11}, "ωB97M-V": {"core_hours": 101.6, "card_hours": 0.07}, "searches, and other runs": {"core_hours": 593.27, "card_hours": 0.26}}}